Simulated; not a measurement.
{"formula": "PrMnGeO5", "space_group": "P-1", "property": "lattice thermal conductivity", "of": {"temperature_K": 600}, "method": {"name": "the phonons' Boltzmann equation with three-phonon, four-phonon and isotope scattering but none by spins, and wave-like tunnelling between branches, on forces from r²SCAN+U", "program": "Our DFT code, phono3py 4.13 and FourPhonon 1.3, with our own scripts for the force constants", "known_error": "In our test of r²SCAN near 300 K on 7 crystals with such strongly damped phonons, it was typically a factor of 1.4 from the measured value, and mostly too low. None of those was a metal or a magnet, or held hydrogen."}, "notes": ["The crystal is taken as perfectly ordered, and any mixing of its elements on one kind of site, as in a solid solution, would usually lower the conductivity, and greatly if their masses differ widely.", "The conductivity is a mean over directions, for the perfect lattice as it is at 0 K, whether or not that survives to this temperature.", "The force constants were fitted to the forces in 70 randomly displaced supercells, with Born charges found by perturbation theory in our DFT code with PBEsol+U, on the crystal as relaxed in that, with a U of 3.9 eV on Mn.", "The forces are those of the antiferromagnetic state that was calculated, at 0 K. Heat that the spins carry is left out, and so is their scattering of phonons. That scattering would lower the lattice's part, above all where the spins are disordered. In our test at 300 K, MnF₂, MnO and MnTe, and NiO and Fe₂O₃ with a U, came out at 0.7 to 1.4 times their measured conductivities, but Cr₂O₃ at 3.4 times.", "The strongest bonds set the cubic forces' share, which says little of a loosely held atom.", "The carriers' medians are weighted by the heat that each mode carries, and that of the free path needn't be the product of the other two. These medians follow whichever modes still carry the heat, so more scattering can raise them.", "Branches are counted from the lowest at each wavevector.", "The phonons' mesh has 567 wavevectors, and a listed mode's share of the heat is that of all its equivalent wavevectors together. The modes nearest Γ also stand for the longer waves that the mesh misses, so their shares, and those of the lowest frequencies, depend on the mesh.", "Tunnelling between branches is in the conductivity, and is left out of the shares of the heat and of the medians.", "The 4f levels of Pr, which scatter phonons and hold heat in a real crystal, are left out.", "The heat capacity and the diffusivity too are the vibrations' alone.", "Wavevectors q are in the reciprocal axes of the conventional cell.", "Our tests of these vibrations against measurement had no crystal with a partly filled 4f shell in the core.", "The remaining notes are on the crystal's structure and ground state.", "Pr is calculated as trivalent, with its 4f electrons held in the core, so their moment and levels are left out. Its PAW file is pslibrary's, regenerated with an added f projector that was set by agreement with VASP.", "Pr's filled 4f level can really lie above the anions' bands, and narrow the gap greatly.", "In our tests on oxides, the gap in r²SCAN with a U missed measured ones by 0.5 eV on average, and was about as often too wide as too narrow.", "r²SCAN+U can choose the wrong magnetic order, or give one to a crystal that really has none."], "caution": "Some of these results are doubtful; see the notes after them.", "values": {"conductivity_W_per_m_K": 2.7, "conductivity_by_axis_W_per_m_K": {"a": 2.5, "b": 2.8, "c": 3.0}, "principal_conductivities_W_per_m_K": [2.3, 2.8, 3.1], "isotopically_pure_conductivity_W_per_m_K": 2.7, "conductivity_in_100_nm_grains_W_per_m_K": 2.2, "conductivity_by_axis_within_one_100_nm_grain_W_per_m_K": {"a": 2.0, "b": 2.3, "c": 2.5}, "frequency_below_which_heat_is_carried_in_100_nm_grains_cm-1": {"50%": 68, "90%": 327}, "percent_of_heat_by_the_lowest_three_branches_in_100_nm_grains": 68, "lattice_thermal_diffusivity_mm2_per_s": 0.89, "isochoric_heat_capacity_MJ_per_m3_K": 3.04, "heat_carriers": {"median_free_path_nm": 17, "median_speed_km_per_s": 3.0, "median_lifetime_ps": 5.3, "percent_of_heat_capacity_that_carries_half_the_heat": 0.54}, "frequency_below_which_heat_is_carried_cm-1": {"50%": 57, "90%": 263}, "percent_of_heat_by_frequency_cm-1": {"0 to 50": 42, "50 to 100": 35, "100 to 150": 7, "150 to 200": 4, "200 to 250": 2, "250 to 300": 2, "300 to 350": 2, "350 to 400": 1, "400 to 450": 1, "over 450": 4}, "percent_of_heat_by_branch": {"1": 29, "2": 27, "3": 20, "4": 3, "5": 1, "6": 1, "7 to 48": 19}, "modes_that_carry_the_most_heat": [{"branch": 1, "at": "q = (1/9, 0, 0)", "equivalent_wavevectors": 2, "frequency_cm-1": 22, "speed_km_per_s": 3.2, "lifetime_ps": 53, "percent_of_heat": 3.2}, {"branch": 3, "at": "q = (0, 1/9, 0)", "equivalent_wavevectors": 2, "frequency_cm-1": 45, "speed_km_per_s": 6.0, "lifetime_ps": 12, "percent_of_heat": 2.6}, {"branch": 3, "at": "q = (0, 0, 1/7)", "equivalent_wavevectors": 2, "frequency_cm-1": 46, "speed_km_per_s": 5.8, "lifetime_ps": 12, "percent_of_heat": 2.6}, {"branch": 1, "at": "q = (0, 1/9, 0)", "equivalent_wavevectors": 2, "frequency_cm-1": 20, "speed_km_per_s": 2.9, "lifetime_ps": 43, "percent_of_heat": 2.1}, {"branch": 2, "at": "q = (0, 1/9, −1/7)", "equivalent_wavevectors": 2, "frequency_cm-1": 32, "speed_km_per_s": 3.7, "lifetime_ps": 23, "percent_of_heat": 2.0}, {"branch": 3, "at": "q = (0, 1/9, −1/7)", "equivalent_wavevectors": 2, "frequency_cm-1": 48, "speed_km_per_s": 5.4, "lifetime_ps": 10, "percent_of_heat": 1.8}, {"branch": 3, "at": "q = (1/9, −1/9, 0)", "equivalent_wavevectors": 2, "frequency_cm-1": 51, "speed_km_per_s": 6.1, "lifetime_ps": 7.6, "percent_of_heat": 1.7}, {"branch": 1, "at": "q = (0, 0, 1/7)", "equivalent_wavevectors": 2, "frequency_cm-1": 21, "speed_km_per_s": 3.2, "lifetime_ps": 26, "percent_of_heat": 1.6}], "heat_capacity_weighted_anharmonic_linewidth_percent_of_frequency": 4.2, "cubic_forces_at_classical_thermal_displacements_percent_of_harmonic": 21, "four_phonon_percent_of_heat_carrying_phonons_scattering": 9, "tunnelling_percent_of_conductivity": 20}, "structure": {"cell": {"a": 5.68, "b": 5.749, "c": 6.968, "alpha": 106.29, "beta": 99.29, "gamma": 107.34}, "sites": [["Pr", "2i", 0.3498, 0.6898, 0.2202], ["Mn", "1a", 0, 0, 0], ["Mn", "1b", 0, 0, 0.5], ["Ge", "2i", 0.3033, 0.662, 0.7333], ["O", "2i", 0.0632, 0.6709, 0.8655], ["O", "2i", 0.0624, 0.9151, 0.238], ["O", "2i", 0.2675, 0.3497, 0.577], ["O", "2i", 0.3241, 0.8662, 0.5891], ["O", "2i", 0.4234, 0.258, 0.0621]], "relaxed_in": "r²SCAN+U (U = 1.7 eV on Mn)", "starting_structure": "a calculated one from the Materials Project"}, "ground_state": {"method": "r²SCAN+U", "program": "our DFT code", "energy_above_hull_meV_per_atom": 0, "magnetic_order_without_4f_moments": "antiferromagnetic"}, "notes_on_the_results": {"notes": ["The direction of the lowest principal value lies 12° from the normal to b and c.", "The conductivity would be 8% higher without four-phonon scattering, and unchanged in the relaxation-time approximation.", "Our own correction for the longest sound waves, which phono3py's mesh samples poorly, gives 13% of the conductivity.", "The grains' walls are taken to scatter every phonon. The conductivity in grains includes 0.55 W/(m K) of tunnelling, which was calculated again with the walls' scattering added to the modes' widths. The values by axis within one grain include tunnelling.", "Tunnelling isn't calculated again for the mean values without four-phonon scattering and with one isotope of each element, but is held at 0.55 W/(m K).", "By the fitted force constants, the lowest optical mode at Γ is 84 cm⁻¹, with 76% of its kinetic energy on Pr and 15% on Ge; and the lowest mode of the waves that double the cell, at q = (0, 0, 1/2), is 64 cm⁻¹, moving the atoms mostly along b, with 63% of its kinetic energy on Pr, 18% on O and 11% on Ge. A mode can be low because its atoms are heavy, so these shares needn't show which atom is held most loosely.", "At 600 K its phonons are strongly damped. Heat then also shifts their frequencies, which is left out, and can change the value by a third or more.", "A separate calculation of its harmonic spectrum, by frozen waves, found no imaginary mode at its own wavevectors."]}, "run_times": {"this_property": ["Drawing of randomly displaced supercells: 3 s on 4 vCPUs (AMD EPYC).", "Our DFT code, r²SCAN+U single point, 74 runs (spin-polarised): from 36 s (96 atoms, 2×2×2 k-mesh) to 3.0 min (160 atoms, 2×2×2 k-mesh) on 16 vCPUs (AMD EPYC), summing to 2.2 h.", "Our DFT code, PBEsol+U single point, 3 runs (32 atoms, spin-polarised): from 16 s (24 k-points) to 72 s (120 k-points) on 16 vCPUs (AMD EPYC), summing to 1.8 min.", "Our DFT code, PBEsol+U search for the lowest filling of the orbitals (32 atoms, 8 k-points, spin-polarised, light settings): 22 s on 4 vCPUs (AMD EPYC).", "Our DFT code, PBEsol+U relaxation (32 atoms, 24 k-points, spin-polarised, 8 steps): 85 s on 16 vCPUs (AMD EPYC).", "Our DFT code, PBEsol+U single point with band energies, 2 runs (32 atoms, 120 k-points, spin-polarised): 77 s (bands at 28 k-points) and 1.9 min (bands at 104 k-points) on 16 vCPUs (AMD EPYC).", "Our DFT code, PBEsol+U DFPT permittivity and Born charges with their ground state (32 atoms, 72 k-points, 96-point k-mesh for the field's response in a reduced basis, spin-polarised): 12 min on 32 vCPUs (AMD EPYC).", "phono3py and FourPhonon, phonon Boltzmann transport with three-phonon scattering and randomly sampled four-phonon processes, after a fit of force constants to given forces (16 atoms, 567 three-phonon q-points): 13 min on 16 vCPUs (AMD EPYC).", "Together these used 47 vCPU-hours."]}}